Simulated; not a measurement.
{"material": "amorphous SiO₂/largely crystalline HfO₂ with an oxide layer of 50% Ac and 50% Zr", "family": "dipole layers between amorphous silica and largely crystalline hafnia", "design": {"dopant": "Zr", "codopant": "Ac", "share": 50}, "added_cations_1e14_per_cm2": {"Ac": 3.63, "Zr": 3.63}, "method": "Learned potentials made this structure. NEP89 quenched the two films, and PET-MAD relaxed them, and then, with every mass set to 25 u, melted the middle of the stack at 5000 K, held it at 3200 K for 4.5 ps, cooled it to 1400 K in 9 ps and then to 100 K, and relaxed it. r²SCAN at 500 eV (PAW, Γ point, dipole correction) then relaxed it for up to 12 steps, towards 0.12 eV/Å. Atoms tagged 0 stayed where the potentials put them, and those tagged 2 moved as one body. The undoped stacks' and crystalline oxides' values were calculated beforehand in the DFT code, with the same PAW files. A threshold shift is the vacuum step of a blank, which is the same stack with a layer of HfO₂, less this stack's.", "check_against_measurements": "This method missed its check: for six elements, differences between mean shifts were 0.32 V off, where 0.25 was allowed and predicting no change gives 0.44. That supports a large change's direction, and not its size. The other quantities are unchecked. No measured shift was compared for Ac. No measured shift was compared for Zr.", "limits": "There is no silicon channel, gate metal or fixed charge, and the layer was put at the interface by hand. The potentials have no explicit long-range electrostatics. PET-MAD's energies favour large dipoles more than r²SCAN's do, so it probably exaggerates differences between layers. The slab's free faces can set its gap. The melt's height is fixed by an assumed volume for each oxide, which the added thickness mostly repeats.", "note": "This is one small glass. Its step scatters from glass to glass by 0.6 to 1.2 V, depending on the layer, so only the mean of many is a prediction. A state's shares are as the DFT code divides it among the atoms, and another division would give other shares.", "zero_of_the_shifts": "The blank only adds HfO₂ to HfO₂, which should shift nothing, yet its vacuum step lies 0.26 ± 0.05 V from that of the stack with no layer, for an unknown cause. So the zero of these shifts is unsure by about that much, and those from the blank were mostly more negative than the measured ones.", "threshold_shift_of_all_cells_V": {"mean": -0.488, "standard_error": 0.071, "cells": 126, "mean_from_the_stack_with_no_layer": -0.225}, "r2SCAN": {"vacuum_step_hafnia_less_silica_eV": -1.284, "slab_gap_eV": 4.278, "highest_filled_state_shares": {"O": 0.95, "Si": 0.0, "Hf": 0.04, "Ac": 0.0, "Zr": 0.0}, "lowest_empty_state_shares": {"O": 0.5, "Si": 0.01, "Hf": 0.36, "Ac": 0.07, "Zr": 0.07}, "threshold_shift_V": -0.26, "largest_force_left_eV_per_angstrom": 0.063, "dopants": {"Ac": {"effective_coordination_number": 5.54, "oxygen_bond_angstrom": 2.571, "share_of_its_oxygens_on_Si": 0.43, "share_of_its_oxygens_on_Hf": 0.48}, "Zr": {"effective_coordination_number": 5.18, "oxygen_bond_angstrom": 2.07, "share_of_its_oxygens_on_Si": 0.61, "share_of_its_oxygens_on_Hf": 0.22}}, "Si_O_Si_bridges": 40, "oxygens_on_one_Si": 16, "O_O_bonds": 0}, "structure_from_the_learned_potentials": {"cell_angstrom": [10.5, 10.5, 30.0], "elements": "O Si Si Si O O O Si O O O O O O O Si O O Si Si O O Si O O Si O O Si O Si O Si O Si O O O Si O O O O O Si Si O O O Si O O O O Si O O Si O O O O O Si O Si O Si Si Si O O O O O Hf O Hf O O Hf Hf Hf Hf Hf O O O Hf O O O O Hf O Hf O O O O O O O O O O O O O Hf O Hf Hf O Hf Hf O O O O Hf Hf O O O Hf O O Hf O Hf Hf Hf O O O Hf O O O O Hf O O Ac Ac Zr Zr O Zr Ac Ac O O Zr O O O O O O O O O O O", "tags": "1110101001101010110001001000111010000111111011110110101010000101001110101111211111112121212222212212122212221221222111112111222111222211221221211111111111111111111111", "positions_angstrom": [[3.322, 8.78, 15.545], [7.49, 9.09, 10.532], [10.326, 9.655, 17.258], [6.634, 8.382, 7.642], [4.002, 1.294, 11.004], [3.826, 2.789, 8.957], [6.949, 10.325, 11.447], [9.465, 2.589, 8.41], [0.504, 2.255, 7.946], [7.361, 2.571, 11.692], [0.78, 7.833, 10.97], [0.215, 10.23, 7.903], [5.07, 6.6, 10.391], [9.564, 5.928, 6.222], [2.367, 10.468, 12.64], [0.152, 10.073, 6.268], [9.535, 1.041, 12.201], [4.481, 2.718, 13.539], [8.408, 1.641, 5.973], [4.251, 2.934, 7.417], [5.741, 6.997, 7.644], [3.022, 8.678, 19.218], [5.97, 5.375, 7.565], [7.142, 5.053, 6.501], [6.742, 5.213, 11.9], [5.689, 0.572, 6.235], [8.088, 7.968, 7.099], [10.138, 7.206, 8.533], [2.817, 0.019, 11.089], [9.704, 3.682, 12.016], [5.834, 5.142, 10.536], [8.391, 1.663, 7.608], [1.512, 7.034, 12.161], [6.766, 9.087, 9.084], [2.854, 0.858, 6.281], [1.548, 0.157, 5.608], [4.211, 0.313, 5.565], [1.602, 0.564, 10.109], [9.946, 7.517, 10.084], [7.636, 4.201, 14.3], [4.885, 3.838, 10.971], [8.508, 9.611, 13.856], [9.452, 6.05, 10.633], [4.683, 4.481, 7.118], [9.844, 5.284, 11.999], [4.186, 7.697, 11.249], [4.778, 8.089, 12.697], [9.338, 2.21, 9.939], [3.076, 2.492, 6.356], [8.744, 3.193, 15.029], [8.979, 6.017, 13.146], [6.43, 4.784, 9.0], [9.077, 8.868, 10.231], [9.149, 4.119, 8.013], [7.457, 5.512, 13.347], [2.651, 0.53, 7.891], [2.998, 6.654, 11.675], [9.586, 7.378, 6.999], [9.504, 0.503, 5.574], [8.792, 3.213, 5.574], [6.974, 1.133, 5.384], [0.878, 5.565, 12.418], [6.045, 9.573, 6.729], [3.588, 2.91, 10.517], [5.433, 1.809, 7.271], [8.686, 4.574, 6.519], [0.266, 0.545, 14.379], [9.28, 0.529, 13.74], [8.919, 2.344, 11.473], [1.196, 0.878, 8.525], [7.069, 5.3, 19.485], [10.424, 8.464, 6.102], [7.032, 2.761, 18.753], [2.867, 1.104, 19.696], [4.192, 10.38, 17.491], [8.375, 4.5, 17.999], [10.117, 1.313, 22.801], [3.065, 6.625, 20.206], [6.08, 1.347, 16.33], [8.214, 8.007, 20.911], [3.072, 3.244, 20.172], [10.35, 3.942, 20.495], [10.023, 7.657, 20.21], [6.471, 8.94, 20.286], [6.617, 5.092, 24.189], [1.299, 2.618, 20.995], [4.868, 9.044, 24.554], [4.866, 2.604, 20.966], [4.868, 7.676, 23.083], [6.057, 9.09, 15.391], [3.112, 3.842, 22.603], [6.616, 6.56, 22.795], [10.12, 3.841, 22.606], [10.116, 5.091, 24.192], [3.114, 1.312, 22.798], [7.51, 1.156, 17.607], [4.864, 3.795, 24.554], [1.369, 9.041, 24.555], [8.467, 3.055, 20.953], [10.116, 6.56, 22.799], [4.496, 4.9, 19.866], [1.368, 3.794, 24.566], [1.366, 0.984, 24.616], [8.366, 0.987, 24.615], [8.889, 10.285, 16.848], [8.363, 6.239, 24.613], [6.624, 3.84, 22.606], [4.868, 0.985, 24.608], [4.903, 6.791, 16.452], [4.867, 2.426, 23.082], [6.624, 9.089, 22.6], [2.611, 1.15, 17.66], [1.366, 7.676, 23.08], [1.365, 6.237, 24.613], [8.367, 7.678, 23.081], [5.449, 5.841, 18.261], [5.464, 0.175, 13.469], [4.727, 7.668, 20.961], [10.308, 3.606, 14.963], [1.415, 7.646, 20.956], [10.116, 10.338, 24.186], [3.347, 9.962, 20.691], [3.253, 6.46, 18.196], [9.416, 5.849, 16.963], [3.118, 6.561, 22.799], [6.619, 10.341, 24.185], [10.119, 9.09, 22.599], [7.205, 10.229, 18.985], [6.56, 3.627, 20.493], [10.06, 8.572, 18.477], [1.366, 2.428, 23.09], [8.368, 2.43, 23.088], [3.116, 10.337, 24.185], [8.372, 3.795, 24.564], [6.821, 5.315, 16.947], [9.733, 5.794, 19.856], [3.115, 5.09, 24.19], [6.62, 1.312, 22.795], [5.162, 10.347, 20.746], [4.868, 6.238, 24.616], [8.37, 9.044, 24.556], [4.015, 8.357, 17.435], [3.116, 9.089, 22.598], [0.463, 8.807, 16.021], [7.753, 7.599, 16.284], [1.162, 4.902, 16.979], [1.69, 9.604, 14.541], [4.824, 0.224, 15.403], [8.381, 1.734, 14.366], [6.648, 8.98, 13.18], [1.9, 2.841, 13.64], [4.065, 6.363, 14.367], [2.735, 3.113, 18.079], [1.836, 4.966, 20.166], [5.648, 1.799, 12.334], [2.499, 4.735, 15.051], [8.361, 2.956, 16.599], [0.859, 0.315, 17.718], [10.153, 3.536, 18.553], [5.869, 7.83, 18.518], [7.176, 7.888, 11.568], [1.649, 7.81, 13.559], [3.566, 9.098, 10.618], [2.276, 3.286, 11.273], [2.781, 0.945, 15.504], [6.726, 6.734, 14.132]]}, "structure_after_r2SCAN": {"cell_angstrom": [10.5, 10.5, 30.0], "elements": "O Si Si Si O O O Si O O O O O O O Si O O Si Si O O Si O O Si O O Si O Si O Si O Si O O O Si O O O O O Si Si O O O Si O O O O Si O O Si O O O O O Si O Si O Si Si Si O O O O O Hf O Hf O O Hf Hf Hf Hf Hf O O O Hf O O O O Hf O Hf O O O O O O O O O O O O O Hf O Hf Hf O Hf Hf O O O O Hf Hf O O O Hf O O Hf O Hf Hf Hf O O O Hf O O O O Hf O O Ac Ac Zr Zr O Zr Ac Ac O O Zr O O O O O O O O O O O", "tags": "1110101001101010110001001000111010000111111011110110101010000101001110101111211111112121212222212212122212221221222111112111222111222211221221211111111111111111111111", "positions_angstrom": [[3.208, 8.83, 15.518], [7.47, 9.117, 10.541], [10.186, 9.713, 17.278], [6.634, 8.382, 7.642], [3.963, 1.316, 11.001], [3.826, 2.789, 8.957], [6.888, 10.341, 11.44], [9.465, 2.589, 8.41], [0.504, 2.255, 7.946], [7.304, 2.62, 11.636], [0.754, 7.88, 10.931], [0.215, 10.23, 7.903], [5.036, 6.625, 10.357], [9.564, 5.928, 6.222], [2.327, 10.491, 12.633], [0.152, 10.073, 6.268], [9.465, 1.095, 12.213], [4.417, 2.733, 13.488], [8.408, 1.641, 5.973], [4.251, 2.934, 7.417], [5.741, 6.997, 7.644], [2.75, 8.721, 19.223], [5.97, 5.375, 7.565], [7.142, 5.053, 6.501], [6.697, 5.246, 11.891], [5.689, 0.572, 6.235], [8.088, 7.968, 7.099], [10.138, 7.206, 8.533], [2.79, 0.048, 11.088], [9.657, 3.721, 11.988], [5.8, 5.166, 10.525], [8.391, 1.663, 7.608], [1.462, 7.079, 12.129], [6.766, 9.087, 9.084], [2.854, 0.858, 6.281], [1.548, 0.157, 5.608], [4.211, 0.313, 5.565], [1.573, 0.573, 10.103], [9.91, 7.561, 10.072], [7.525, 4.212, 14.286], [4.829, 3.889, 10.954], [8.447, 9.633, 13.846], [9.38, 6.114, 10.636], [4.683, 4.481, 7.118], [9.788, 5.322, 11.982], [4.146, 7.729, 11.207], [4.742, 8.127, 12.645], [9.325, 2.214, 9.934], [3.076, 2.492, 6.356], [8.593, 3.192, 15.042], [8.931, 6.009, 13.159], [6.43, 4.784, 9.0], [9.054, 8.918, 10.208], [9.149, 4.119, 8.013], [7.398, 5.539, 13.346], [2.651, 0.53, 7.891], [2.953, 6.701, 11.649], [9.586, 7.378, 6.999], [9.504, 0.503, 5.574], [8.792, 3.213, 5.574], [6.974, 1.133, 5.384], [0.826, 5.61, 12.371], [6.045, 9.573, 6.729], [3.55, 2.935, 10.511], [5.433, 1.809, 7.271], [8.686, 4.574, 6.519], [0.171, 0.602, 14.381], [9.188, 0.563, 13.739], [8.864, 2.385, 11.454], [1.196, 0.878, 8.525], [6.804, 5.323, 19.494], [10.424, 8.464, 6.102], [6.788, 2.772, 18.777], [2.648, 1.156, 19.691], [4.015, 10.386, 17.508], [8.12, 4.512, 18.002], [9.828, 1.396, 22.818], [2.793, 6.664, 20.212], [5.915, 1.297, 16.359], [7.943, 8.065, 20.931], [2.806, 3.282, 20.163], [10.091, 4.001, 20.502], [9.755, 7.718, 20.224], [6.203, 8.982, 20.288], [6.328, 5.175, 24.206], [1.036, 2.67, 21.016], [4.58, 9.127, 24.571], [4.587, 2.664, 20.988], [4.58, 7.759, 23.1], [5.93, 9.07, 15.332], [2.824, 3.925, 22.62], [6.328, 6.643, 22.812], [9.832, 3.924, 22.624], [9.828, 5.174, 24.209], [2.826, 1.396, 22.815], [7.334, 1.183, 17.64], [4.575, 3.878, 24.571], [1.081, 9.124, 24.572], [8.189, 3.103, 20.99], [9.827, 6.644, 22.816], [4.222, 4.959, 19.894], [1.08, 3.877, 24.583], [1.077, 1.066, 24.633], [8.078, 1.07, 24.632], [8.746, 10.35, 16.878], [8.074, 6.322, 24.63], [6.335, 3.922, 22.623], [4.579, 1.068, 24.625], [4.687, 6.832, 16.488], [4.579, 2.509, 23.1], [6.336, 9.172, 22.617], [2.471, 1.186, 17.637], [1.077, 7.758, 23.098], [1.077, 6.32, 24.63], [8.079, 7.761, 23.098], [5.19, 5.857, 18.251], [5.416, 0.199, 13.474], [4.434, 7.73, 20.989], [10.157, 3.595, 15.016], [1.138, 7.712, 20.974], [9.828, 10.421, 24.204], [3.069, 10.007, 20.692], [2.991, 6.497, 18.202], [9.18, 5.858, 17.008], [2.83, 6.644, 22.816], [6.33, 10.424, 24.202], [9.83, 9.173, 22.616], [6.985, 10.24, 18.996], [6.294, 3.664, 20.5], [9.858, 8.612, 18.478], [1.077, 2.511, 23.107], [8.08, 2.513, 23.105], [2.827, 10.42, 24.202], [8.083, 3.878, 24.582], [6.574, 5.323, 16.962], [9.475, 5.861, 19.886], [2.827, 5.173, 24.207], [6.332, 1.395, 22.813], [4.884, 10.38, 20.744], [4.58, 6.321, 24.633], [8.082, 9.127, 24.574], [3.777, 8.375, 17.458], [2.827, 9.172, 22.615], [0.356, 8.886, 16.045], [7.611, 7.652, 16.352], [0.967, 4.909, 16.955], [1.577, 9.647, 14.53], [4.692, 0.18, 15.377], [8.246, 1.739, 14.363], [6.589, 8.992, 13.181], [1.796, 2.85, 13.624], [3.964, 6.4, 14.346], [2.564, 3.15, 18.079], [1.557, 5.011, 20.158], [5.613, 1.812, 12.34], [2.383, 4.766, 15.042], [8.149, 2.97, 16.599], [0.714, 0.364, 17.763], [9.878, 3.55, 18.597], [5.601, 7.858, 18.565], [7.183, 7.91, 11.576], [1.555, 7.861, 13.524], [3.531, 9.135, 10.582], [2.216, 3.29, 11.232], [2.651, 0.956, 15.496], [6.664, 6.758, 14.125]]}, "run_times": ["melt and quench of 2 cells with the learned potential PET-MAD, 64 runs (166 atoms): 3,029 to 5,940 s each on 4 vCPUs (AMD EPYC, Intel Xeon).", "r²SCAN relaxation, 128 runs (166 atoms): 300 to 3,095 s each on 16 vCPUs (AMD EPYC, Intel Xeon).", "HSE06 single point, 4 runs (166 atoms): 790 to 1,558 s each on 16 vCPUs (AMD EPYC, Intel Xeon)."]}